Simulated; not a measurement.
{"formula": "Gd(SO3)F", "space_group": "P2_1/m", "property": "band gap", "method": {"name": "HSE06, without phonons or spin–orbit coupling", "program": "dft", "known_error": "In our tests on 19 crystals other than halides to which it gave over 6 eV, HSE06 missed the measured gap, mostly an edge of absorption, by 0.65 eV on average, and was usually too narrow."}, "notes": ["The least direct gap is taken within one spin.", "HSE06's band edges were sought on its k-mesh, at points where the ground state's bands lie at or near their edges, and where its own levels pointed to a narrower gap. So a place that symmetry doesn't fix is usually taken from those bands, and is only rough.", "HSE06 with spin–orbit coupling isn't set up here for magnets.", "Coordinates of k are in the reciprocal axes of the conventional cell.", "The remaining notes are on the crystal's structure and ground state.", "r²SCAN can choose the wrong magnetic order, or give one to a crystal that really has none."], "caution": "The crystal's structure or ground state is in some doubt; see the notes after the results.", "structure": {"cell": {"a": 4.458, "b": 6.99, "c": 6.482, "beta": 95.27}, "sites": [["Gd", "2e", 0.0359, 0.25, 0.1454], ["S", "2e", 0.8291, 0.25, 0.6666], ["O", "2e", 0.0401, 0.25, 0.4987], ["O", "4f", 0.0623, 0.5827, 0.1849], ["F", "2e", 0.5336, 0.25, 0.1428]], "relaxed_in": "r²SCAN", "starting_structure": "a calculated one, made by putting other elements into a structure from the Materials Project or the Crystallography Open Database and relaxing it with the learned potential PET-OMat"}, "values": {"band_gap_eV": 6.26, "gap_type": "indirect", "valence_top_at": "near k = (0.5, 0.22, −0.06)", "conduction_bottom_at": "zone-boundary point k = (0, 0.5, 0)", "least_direct_gap_eV": 6.3, "least_direct_gap_at": "near k = (0.5, 0.22, −0.06)", "band_gap_with_spin_orbit_eV": null}, "ground_state": {"method": "r²SCAN", "program": "dft", "energy_above_hull_meV_per_atom": 86, "band_gap_eV": 3.9, "magnetic_order": "ferromagnetic", "kind_of_order_is_decided_in_this_method": false}, "notes_on_the_results": {"notes": ["Both edges belong to the majority spin.", "The remaining notes are on the crystal's structure and ground state.", "The magnetic order is undecided, since the lowest states are too close to rank with confidence."]}, "run_times": {"this_property": ["HSE06 single point with band energies (12 atoms, 24 k-points, bands at 5 k-points, spin-polarised): 22 s on 16 vCPUs (Intel Xeon)."]}}